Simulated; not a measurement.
{"material": "amorphous Hf₀.₇B₀.₃O₁.₈₅ on monolayer WSe₂", "family": "amorphous insulators on monolayer channels", "design": {"channel": "WSe2", "host": "Hf", "guest": "B", "share": 0.3, "nitrogen": 0}, "what": "one periodic stack of amorphous Hf₀.₇B₀.₃O₁.₈₅ and monolayer WSe₂, with two interfaces", "formula": "Hf32W12B14H8O89Se24", "method": "A stack is periodic, with one perfect trigonal prismatic sheet of 12 formula units between the two faces of a film of the insulator. The film was melted and quenched alone by the learned potential PET-MAD, with every mass set to 25 u, and four hydrogens on each face, which extra anions balance (two H₂O in an oxide). Restraints kept it within 21 Å, the anions apart, and each hydrogen on an anion near its face. That potential, with D3's dispersion, laid the sheet on the film and set the stack's height. Then r²SCAN+rVV10 relaxed its atoms for up to about eight steps at Γ, and r²SCAN at one other k-point lined up the sheet and the film's middle by the potentials at their atoms. The insulator's edges are medians over 6 cells of the glass alone, which PET-MAD quenched and r²SCAN relaxed. They are from PBE0 with 1/ε∞ of exact exchange, in one snapshot of PET-MAD's zero-point and 300 K vibrations. The sheet is cut from the 2H crystal, as r²SCAN+rVV10 relaxes that. Its edges are the free sheet's in HSE06, each moved as spin–orbit coupling moves r²SCAN's. The code is our DFT code, but for the crystal, the spin–orbit shifts and the glass's ε∞, which are VASP's.", "check_against_measurements": {"summary": "This method failed its check, against 20 barriers for holes by photoemission on MoS₂ and WS₂ of one or more layers. A change of insulator was 1.31 eV off (root mean square), where 0.5 was allowed and predicting no change gives 1.28. The values were 1.0 eV off, and the worst, one each of TiO₂ and ZnO, 2.5 eV. Three changes of channel on silica were 0.95 eV off, against 0.57. Six conduction edges by internal photoemission were from 0.4 eV too low to 1.4 eV too high. These figures are from before hydrogen was tethered to the anions in the melt. The channel's gap, which the barrier for electrons subtracts, is unchecked, as are the density, the permittivity and the bonds.", "properties": {}}, "caveats": ["The barriers rest on the dipoles of the film's faces, which the potential and the assumed amount of hydrogen set, and the standard errors leave that out. The potential feels no long-range field, and nothing keeps a film unpolarised. So a stack's barriers are for the film's middle, between faces whose own can differ by 2 eV. An insulator that is grown on a sheet may meet it quite differently, and its screening of the sheet's gap isn't included.", "A stack has a gap if r²SCAN gives it over 0.3 eV at its one k-point. The others are averaged in, and the mean is unsound if they are the majority.", "By our own rule, a cell is partly crystallised if its cations' strongest Bragg peak is over half a perfect crystal's. Glassy ones have 0.15 to 0.4 of it, and some lie between.", "The hybrid's gaps of these glasses can miss those of real films by about 2 eV either way. Silica's is 9.9 eV against a measured 8.9 (Afanas'ev and Stesmans, 2000).", "The quick quench leaves defects in some films, such as molecules of water, or silicon with under four anions."], "this_stack": {"electron_barrier_ev": 1.504, "hole_barrier_ev": 3.549, "r2scan_gap_at_one_k_point_ev": 2.293}, "mean_of_all_stacks": {"electron_barrier_ev": 1.556, "hole_barrier_ev": 3.497, "percent_with_a_gap": 100.0}, "partly_crystallised": false, "strongest_bragg_peak_of_the_cations": 0.165, "closest_pair_across_without_hydrogen": {"atoms": "Se–O", "angstrom": 3.0}, "hydrogens_on_no_anion": 0, "quench_ps": 14.1, "structure_from_learned_potential": {"lattice_angstrom": [[11.424, 0.0, 0.0], [-5.712, 9.894, 0.0], [0.0, 0.0, 24.682]], "sites_fractional": [["W", 0.1775, 0.6586, 0.055], ["Se", 0.8453, 0.3265, 0.9871], ["Se", 0.8447, 0.3245, 0.122], ["W", 0.3444, 0.9921, 0.0544], ["Se", 0.0102, 0.6589, 0.9879], ["Se", 0.011, 0.6588, 0.1226], ["W", 0.1774, 0.1589, 0.0551], ["Se", 0.8435, 0.8247, 0.9884], ["Se", 0.8442, 0.8259, 0.1231], ["W", 0.3441, 0.4915, 0.0551], ["Se", 0.0107, 0.1578, 0.9875], ["Se", 0.0109, 0.1591, 0.1227], ["W", 0.511, 0.8254, 0.055], ["Se", 0.178, 0.4922, 0.9876], ["Se", 0.1774, 0.4917, 0.122], ["W", 0.5093, 0.3243, 0.0551], ["Se", 0.1767, 0.9918, 0.9876], ["Se", 0.1788, 0.9927, 0.1224], ["W", 0.6771, 0.659, 0.056], ["Se", 0.3438, 0.3252, 0.9875], ["Se", 0.3439, 0.3251, 0.1229], ["W", 0.844, 0.9922, 0.0553], ["Se", 0.5115, 0.6584, 0.9879], ["Se", 0.5099, 0.6588, 0.123], ["W", 0.6785, 0.1586, 0.0539], ["Se", 0.3441, 0.8248, 0.9875], ["Se", 0.344, 0.8256, 0.122], ["W", 0.8449, 0.4917, 0.0555], ["Se", 0.511, 0.1589, 0.9868], ["Se", 0.5124, 0.1584, 0.1205], ["W", 0.0107, 0.8258, 0.0554], ["Se", 0.6766, 0.4909, 0.9896], ["Se", 0.6775, 0.4912, 0.1227], ["W", 0.011, 0.3248, 0.0547], ["Se", 0.6779, 0.991, 0.9871], ["Se", 0.677, 0.9926, 0.1223], ["O", 0.2004, 0.4053, 0.5218], ["O", 0.0703, 0.521, 0.6248], ["O", 0.5809, 0.0323, 0.5313], ["O", 0.0231, 0.4884, 0.7978], ["O", 0.7336, 0.5912, 0.7137], ["O", 0.953, 0.3948, 0.4965], ["O", 0.0648, 0.5572, 0.3431], ["Hf", 0.3958, 0.8, 0.5426], ["B", 0.3585, 0.5831, 0.37], ["O", 0.2304, 0.4788, 0.3951], ["Hf", 0.607, 0.3046, 0.276], ["O", 0.7009, 0.0723, 0.4503], ["Hf", 0.334, 0.3068, 0.7571], ["Hf", 0.1543, 0.2508, 0.5755], ["B", 0.7302, 0.3908, 0.4001], ["O", 0.7405, 0.4128, 0.7723], ["O", 0.922, 0.5996, 0.5618], ["O", 0.0493, 0.8975, 0.412], ["O", 0.7477, 0.0236, 0.3469], ["O", 0.9648, 0.6697, 0.8135], ["Hf", 0.8854, 0.6765, 0.4125], ["O", 0.5348, 0.4736, 0.8032], ["B", 0.8912, 0.1502, 0.6122], ["O", 0.9857, 0.1204, 0.6317], ["O", 0.2027, 0.9524, 0.6875], ["O", 0.464, 0.1321, 0.2331], ["Hf", 0.9503, 0.1693, 0.3438], ["O", 0.7683, 0.7771, 0.5741], ["Hf", 0.7471, 0.5981, 0.7979], ["O", 0.5602, 0.8354, 0.4922], ["O", 0.0737, 0.4147, 0.7073], ["O", 0.9458, 0.2476, 0.5707], ["Hf", 0.5914, 0.0963, 0.6144], ["Hf", 0.4891, 0.816, 0.6937], ["O", 0.0387, 0.8316, 0.5314], ["O", 0.4061, 0.7527, 0.7783], ["O", 0.9637, 0.0015, 0.3149], ["O", 0.582, 0.7088, 0.6612], ["O", 0.042, 0.6364, 0.729], ["Hf", 0.7754, 0.8531, 0.344], ["O", 0.5045, 0.3155, 0.4942], ["O", 0.2422, 0.0768, 0.3704], ["O", 0.7547, 0.7704, 0.4174], ["O", 0.1938, 0.3987, 0.6335], ["O", 0.5661, 0.4486, 0.2546], ["O", 0.3005, 0.325, 0.435], ["Hf", 0.223, 0.9652, 0.5539], ["B", 0.6556, 0.9821, 0.4977], ["O", 0.9626, 0.2799, 0.2817], ["O", 0.7676, 0.1108, 0.6306], ["Hf", 0.4167, 0.5239, 0.6365], ["O", 0.6612, 0.27, 0.4344], ["Hf", 0.5014, 0.1329, 0.4823], ["O", 0.1692, 0.0785, 0.6001], ["O", 0.4548, 0.2216, 0.7526], ["O", 0.3626, 0.3504, 0.5867], ["O", 0.0707, 0.1521, 0.5047], ["O", 0.081, 0.6988, 0.4368], ["O", 0.4489, 0.2564, 0.3335], ["Hf", 0.2331, 0.897, 0.4246], ["O", 0.8689, 0.4873, 0.4145], ["O", 0.7893, 0.4052, 0.243], ["Hf", 0.5255, 0.3282, 0.5769], ["B", 0.2317, 0.3572, 0.3981], ["B", 0.7187, 0.0506, 0.7715], ["Hf", 0.1314, 0.1074, 0.4332], ["Hf", 0.3824, 0.0284, 0.7254], ["O", 0.6903, 0.9303, 0.7419], ["Hf", 0.6265, 0.3873, 0.701], ["O", 0.7811, 0.995, 0.5176], ["O", 0.6753, 0.4848, 0.4001], ["Hf", 0.0585, 0.0061, 0.6723], ["B", 0.2659, 0.5386, 0.5272], ["O", 0.3399, 0.6034, 0.6922], ["O", 0.1967, 0.7016, 0.8076], ["Hf", 0.6428, 0.1214, 0.3765], ["Hf", 0.909, 0.1814, 0.4792], ["O", 0.1521, 0.2503, 0.3659], ["O", 0.6968, 0.2925, 0.5664], ["O", 0.1687, 0.1515, 0.7272], ["Hf", 0.898, 0.417, 0.5712], ["O", 0.9415, 0.0689, 0.4202], ["O", 0.3645, 0.61, 0.5686], ["O", 0.7523, 0.7782, 0.7851], ["O", 0.8916, 0.7484, 0.3353], ["Hf", 0.5099, 0.4612, 0.4389], ["O", 0.3074, 0.8132, 0.6969], ["Hf", 0.7643, 0.7095, 0.6465], ["B", 0.0521, 0.6275, 0.7867], ["O", 0.5563, 0.5882, 0.4966], ["B", 0.1152, 0.4481, 0.6542], ["Hf", 0.126, 0.7463, 0.6609], ["O", 0.3596, 0.9379, 0.7956], ["O", 0.4622, 0.5637, 0.382], ["O", 0.2625, 0.0633, 0.4768], ["Hf", 0.8814, 0.3716, 0.7397], ["O", 0.7944, 0.3814, 0.6707], ["O", 0.8067, 0.1771, 0.7544], ["O", 0.7679, 0.6179, 0.8775], ["O", 0.3299, 0.8991, 0.4948], ["O", 0.6527, 0.0239, 0.8198], ["O", 0.6248, 0.502, 0.6209], ["Hf", 0.9627, 0.4488, 0.2777], ["O", 0.9467, 0.2925, 0.4047], ["B", 0.934, 0.7035, 0.5301], ["O", 0.4289, 0.1126, 0.5631], ["O", 0.5231, 0.2253, 0.6488], ["Hf", 0.2262, 0.5522, 0.7627], ["O", 0.1246, 0.581, 0.2387], ["O", 0.6586, 0.7432, 0.2872], ["O", 0.7249, 0.3247, 0.3464], ["Hf", 0.71, 0.7762, 0.5], ["B", 0.4694, 0.0297, 0.2617], ["B", 0.3262, 0.8068, 0.7941], ["O", 0.3514, 0.6735, 0.3379], ["O", 0.9777, 0.7964, 0.6473], ["O", 0.8543, 0.8877, 0.7015], ["O", 0.2451, 0.6241, 0.4946], ["B", 0.3254, 0.1541, 0.3286], ["O", 0.2122, 0.8438, 0.3464], ["O", 0.2731, 0.4265, 0.7929], ["Hf", 0.0564, 0.5085, 0.4269], ["O", 0.5436, 0.0281, 0.6961], ["O", 0.4966, 0.879, 0.6142], ["O", 0.4529, 0.0305, 0.4092], ["O", 0.8354, 0.6766, 0.4914], ["O", 0.5705, 0.0891, 0.3005], ["B", 0.7687, 0.8638, 0.7451], ["Hf", 0.0799, 0.9096, 0.3199], ["O", 0.3871, 0.895, 0.2567], ["O", 0.437, 0.4102, 0.6956], ["O", 0.0982, 0.8039, 0.257], ["Hf", 0.2379, 0.7257, 0.2918], ["O", 0.2381, 0.8147, 0.5904], ["O", 0.2518, 0.0962, 0.2798], ["H", 0.316, 0.1072, 0.2499], ["H", 0.6394, 0.6548, 0.2747], ["H", 0.4845, 0.4382, 0.2704], ["H", 0.0437, 0.7614, 0.2256], ["H", 0.6687, 0.1051, 0.8379], ["H", 0.4973, 0.5302, 0.8128], ["H", 0.6989, 0.5831, 0.9048], ["H", 0.9704, 0.669, 0.8526]]}, "structure_after_r2scan": {"lattice_angstrom": [[11.424, 0.0, 0.0], [-5.712, 9.894, 0.0], [0.0, 0.0, 24.682]], "sites_fractional": [["W", 0.2302, 0.6285, 0.0565], ["Se", 0.8982, 0.2956, 0.9882], ["Se", 0.8969, 0.2954, 0.1239], ["W", 0.3973, 0.9615, 0.0563], ["Se", 0.0636, 0.6289, 0.9886], ["Se", 0.0622, 0.6283, 0.1234], ["W", 0.2307, 0.1285, 0.0567], ["Se", 0.8983, 0.7962, 0.9889], ["Se", 0.8964, 0.7944, 0.1239], ["W", 0.3961, 0.4612, 0.0566], ["Se", 0.0641, 0.1286, 0.989], ["Se", 0.0638, 0.1285, 0.1244], ["W", 0.5633, 0.7956, 0.0565], ["Se", 0.2301, 0.4618, 0.9889], ["Se", 0.2301, 0.4621, 0.1245], ["W", 0.5637, 0.2949, 0.0559], ["Se", 0.2311, 0.9626, 0.9887], ["Se", 0.2314, 0.962, 0.1244], ["W", 0.73, 0.6277, 0.0559], ["Se", 0.3965, 0.2951, 0.9887], ["Se", 0.3974, 0.2953, 0.1242], ["W", 0.897, 0.962, 0.0565], ["Se", 0.5617, 0.6282, 0.9892], ["Se", 0.5638, 0.6284, 0.124], ["W", 0.7316, 0.1283, 0.0555], ["Se", 0.3965, 0.7948, 0.9887], ["Se", 0.3964, 0.7949, 0.1244], ["W", 0.8959, 0.4613, 0.0558], ["Se", 0.5639, 0.128, 0.9882], ["Se", 0.5662, 0.1283, 0.1228], ["W", 0.0644, 0.7961, 0.0562], ["Se", 0.7298, 0.4611, 0.9879], ["Se", 0.7294, 0.4615, 0.1236], ["W", 0.064, 0.2954, 0.0565], ["Se", 0.7304, 0.9607, 0.9883], ["Se", 0.7302, 0.9623, 0.1241], ["O", 0.1833, 0.4111, 0.5211], ["O", 0.0533, 0.5183, 0.6215], ["O", 0.5721, 0.0251, 0.5373], ["O", 0.0032, 0.4953, 0.7957], ["O", 0.7009, 0.5967, 0.715], ["O", 0.9405, 0.4054, 0.4977], ["O", 0.0653, 0.5722, 0.3442], ["Hf", 0.383, 0.8035, 0.5419], ["B", 0.3555, 0.5975, 0.374], ["O", 0.2246, 0.4883, 0.3955], ["Hf", 0.6048, 0.3239, 0.2758], ["O", 0.6789, 0.0828, 0.4555], ["Hf", 0.3273, 0.3223, 0.7592], ["Hf", 0.1382, 0.2569, 0.5747], ["B", 0.7281, 0.4047, 0.401], ["O", 0.7257, 0.4243, 0.7695], ["O", 0.908, 0.6071, 0.5704], ["O", 0.0396, 0.9058, 0.4112], ["O", 0.7381, 0.035, 0.3493], ["O", 0.9367, 0.6719, 0.8115], ["Hf", 0.8821, 0.6893, 0.4144], ["O", 0.5063, 0.475, 0.8032], ["B", 0.8751, 0.1527, 0.6149], ["O", 0.9737, 0.1268, 0.6337], ["O", 0.2048, 0.9503, 0.6599], ["O", 0.4635, 0.154, 0.2314], ["Hf", 0.9421, 0.1784, 0.3433], ["O", 0.7599, 0.7812, 0.5747], ["Hf", 0.7248, 0.607, 0.7984], ["O", 0.5508, 0.8362, 0.4914], ["O", 0.0582, 0.4223, 0.7054], ["O", 0.9262, 0.2506, 0.573], ["Hf", 0.5719, 0.0939, 0.6172], ["Hf", 0.4604, 0.8116, 0.6936], ["O", 0.0243, 0.8376, 0.5402], ["O", 0.3817, 0.7751, 0.7761], ["O", 0.9555, 0.011, 0.3165], ["O", 0.5676, 0.7204, 0.6584], ["O", 0.9964, 0.6264, 0.7246], ["Hf", 0.7675, 0.8616, 0.3466], ["O", 0.4933, 0.3132, 0.4936], ["O", 0.2356, 0.0897, 0.3725], ["O", 0.7492, 0.7779, 0.4199], ["O", 0.1829, 0.4047, 0.6337], ["O", 0.5666, 0.4714, 0.2571], ["O", 0.291, 0.3321, 0.4361], ["Hf", 0.2149, 0.9676, 0.5573], ["B", 0.6447, 0.9806, 0.4998], ["O", 0.9601, 0.2932, 0.2824], ["O", 0.7498, 0.1095, 0.6331], ["Hf", 0.4079, 0.5295, 0.635], ["O", 0.6682, 0.2867, 0.4362], ["Hf", 0.5211, 0.1436, 0.4858], ["O", 0.1527, 0.0884, 0.5958], ["O", 0.4576, 0.2463, 0.7537], ["O", 0.3466, 0.3535, 0.5847], ["O", 0.0547, 0.1637, 0.5039], ["O", 0.0785, 0.7133, 0.439], ["O", 0.4402, 0.27, 0.3331], ["Hf", 0.2311, 0.9152, 0.4262], ["O", 0.8683, 0.502, 0.4127], ["O", 0.7911, 0.4225, 0.2463], ["Hf", 0.5064, 0.3295, 0.5755], ["B", 0.2234, 0.3655, 0.399], ["B", 0.6909, 0.0598, 0.7669], ["Hf", 0.1167, 0.1125, 0.4342], ["Hf", 0.3551, 0.066, 0.7152], ["O", 0.6688, 0.9382, 0.7403], ["Hf", 0.6105, 0.3954, 0.6998], ["O", 0.7727, 0.9972, 0.5154], ["O", 0.6705, 0.4954, 0.4033], ["Hf", 0.0503, 0.0046, 0.6671], ["B", 0.2543, 0.5441, 0.5259], ["O", 0.3411, 0.5968, 0.6977], ["O", 0.1669, 0.7129, 0.8001], ["Hf", 0.6363, 0.136, 0.3756], ["Hf", 0.896, 0.1895, 0.4785], ["O", 0.1413, 0.2588, 0.3671], ["O", 0.6758, 0.2881, 0.5629], ["O", 0.1918, 0.1322, 0.7236], ["Hf", 0.8769, 0.4166, 0.5709], ["O", 0.9265, 0.0742, 0.4202], ["O", 0.3519, 0.6128, 0.5678], ["O", 0.7358, 0.7901, 0.7836], ["O", 0.8819, 0.758, 0.3369], ["Hf", 0.5009, 0.4638, 0.4398], ["O", 0.2531, 0.7518, 0.6911], ["Hf", 0.7465, 0.7189, 0.6483], ["B", 0.0232, 0.6305, 0.7818], ["O", 0.5486, 0.5872, 0.4992], ["B", 0.1003, 0.4498, 0.6526], ["Hf", 0.0946, 0.7245, 0.6511], ["O", 0.3095, 0.9469, 0.7784], ["O", 0.4583, 0.5763, 0.3863], ["O", 0.2278, 0.0566, 0.4817], ["Hf", 0.8652, 0.383, 0.7373], ["O", 0.7751, 0.3847, 0.6664], ["O", 0.7863, 0.1854, 0.751], ["O", 0.7232, 0.6242, 0.8766], ["O", 0.3307, 0.9155, 0.4948], ["O", 0.6097, 0.0374, 0.8106], ["O", 0.6048, 0.5063, 0.6202], ["Hf", 0.9685, 0.4659, 0.2775], ["O", 0.9383, 0.3013, 0.4054], ["B", 0.9218, 0.7102, 0.5363], ["O", 0.4205, 0.1148, 0.5637], ["O", 0.4991, 0.2264, 0.6499], ["Hf", 0.209, 0.5653, 0.7598], ["O", 0.1366, 0.5943, 0.2415], ["O", 0.6482, 0.7531, 0.2906], ["O", 0.7152, 0.3376, 0.3474], ["Hf", 0.6998, 0.7772, 0.5004], ["B", 0.4645, 0.0503, 0.2606], ["B", 0.2912, 0.8217, 0.7841], ["O", 0.352, 0.6946, 0.3448], ["O", 0.9579, 0.8001, 0.6522], ["O", 0.8393, 0.9013, 0.7005], ["O", 0.2389, 0.6309, 0.4918], ["B", 0.3174, 0.1655, 0.3297], ["O", 0.2083, 0.8583, 0.3481], ["O", 0.2456, 0.4288, 0.7892], ["Hf", 0.0534, 0.5232, 0.4273], ["O", 0.498, 0.0195, 0.6947], ["O", 0.4718, 0.8781, 0.6158], ["O", 0.4497, 0.0518, 0.411], ["O", 0.8307, 0.6811, 0.4941], ["O", 0.5645, 0.1077, 0.3004], ["B", 0.7522, 0.8762, 0.7435], ["Hf", 0.0715, 0.9172, 0.3209], ["O", 0.3811, 0.9154, 0.257], ["O", 0.4191, 0.4095, 0.6942], ["O", 0.0886, 0.8048, 0.2602], ["Hf", 0.2406, 0.7429, 0.2941], ["O", 0.2172, 0.7961, 0.5828], ["O", 0.2422, 0.1033, 0.2814], ["H", 0.301, 0.1187, 0.2494], ["H", 0.6295, 0.666, 0.276], ["H", 0.4771, 0.4521, 0.2671], ["H", 0.0375, 0.7635, 0.2278], ["H", 0.6227, 0.1202, 0.8263], ["H", 0.4744, 0.5227, 0.8256], ["H", 0.6853, 0.6482, 0.9066], ["H", 0.9622, 0.6926, 0.8492]]}, "definitions": "The barrier for holes is the channel's valence edge less the insulator's, and that for electrons is the insulator's conduction edge less the channel's. By our own rule, the glass's valence edge passes over one filled level for every 20 anions, which in oxides usually puts it 0.2 to 0.7 eV under the highest, and with nitrogen can put it further. Its conduction edge passes over up to as many empty levels that are spread over fewer than ten atoms.", "run_times": ["r²SCAN and HSE06 on the channel in our DFT code, 2 runs (3 to 12 atoms): 24 to 45 s each on 16 vCPUs (AMD EPYC, Intel Xeon).", "melt, quench and vibrations of the glass with PET-MAD, 6 runs (114 atoms): 2,538 to 2,713 s each on 4 vCPUs (AMD EPYC).", "r²SCAN relaxation of the glass in our DFT code, 6 runs (114 atoms): 170 to 969 s each on 16 vCPUs (AMD EPYC, Intel Xeon).", "levels of the glass in our DFT code, once with HSE06 and twice with dielectric-dependent PBE0, 6 runs (114 atoms): 505 to 909 s each on 16 vCPUs (AMD EPYC, Intel Xeon).", "melt and quench of the film with PET-MAD, 16 runs (143 atoms): 2,099 to 2,759 s each on 4 vCPUs (AMD EPYC).", "relaxation of the sheet on the film with PET-MAD and D3, 16 runs (179 atoms): 391 to 828 s each on 4 vCPUs (AMD EPYC, Intel Xeon).", "r²SCAN+rVV10 relaxation of the stack in our DFT code, 16 runs (179 atoms): 109 to 521 s each on 16 vCPUs (AMD EPYC, Intel Xeon)."]}